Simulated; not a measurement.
{"formula": "WO3", "space_group": "P2_1/c", "property": "relaxed structure and ground state", "method": {"name": "r²SCAN", "program": "dft", "spin_orbit_shift_from": {"band gap": "r²SCAN+SOC", "formation energy": "r²SCAN+SOC"}, "in_general": "The crystal is relaxed with density functional theory in a plane-wave PAW code, using r²SCAN, a meta-GGA functional, with spin. DFT starts from a learned potential's guess (PET-MAD or PET-OMat) where that lies near the starting structure, and from the starting structure too where the guess goes far. A few collinear magnetic orders are tried wherever a moment survives, and the relaxation keeps the starting symmetry unless such an order lowers it. All this is at 0 K, for perfectly ordered crystals, without zero-point energy, spin–orbit coupling, a Hubbard U or long-range dispersion forces."}, "structure": {"cell": {"a": 7.341, "b": 7.554, "c": 10.603, "beta": 133.12}, "sites": [["W", "4e", 0.0331, 0.0301, 0.2807], ["W", "4e", 0.4688, 0.5255, 0.7168], ["O", "4e", 0.0229, 0.2406, 0.7352], ["O", "4e", 0.2134, 0.0107, 0.9951], ["O", "4e", 0.2237, 0.0356, 0.5055], ["O", "4e", 0.2787, 0.5339, 0.2787], ["O", "4e", 0.2801, 0.5336, 0.7807], ["O", "4e", 0.5025, 0.7405, 0.2205]], "relaxed_in": "r²SCAN", "starting_structure": "a measured one from the Crystallography Open Database", "before_relaxation": {"space_group": "P2_1/c", "cell": {"a": 7.306, "b": 7.54, "c": 10.527, "beta": 133.06}, "sites": [["W", "4e", 0.0269, 0.0353, 0.2807], ["W", "4e", 0.4606, 0.5269, 0.7141], ["O", "4e", 0.0219, 0.2432, 0.7318], ["O", "4e", 0.2088, 0.016, 0.9944], ["O", "4e", 0.2219, 0.0383, 0.5046], ["O", "4e", 0.2813, 0.5364, 0.2839], ["O", "4e", 0.2919, 0.535, 0.7894], ["O", "4e", 0.4992, 0.7395, 0.2152]]}}, "values": {"volume_Å3_per_atom": 13.41, "density_g_per_cm3": 7.18, "formation_energy_eV_per_atom": -2.313, "cohesive_energy_eV_per_atom": 6.44, "band_gap_eV": 2.04, "least_direct_gap_eV": 2.04, "formation_energy_with_spin_orbit_eV_per_atom": -2.298, "band_gap_with_spin_orbit_eV": 1.97, "magnetic_order": "none"}, "measured": ["Measured at an unlisted temperature: a = 7.306 Å, b = 7.540 Å, c = 10.527 Å and β = 133.06° (Loopstra and Rietveld, Acta Crystallographica B 25, 1420, 1969; COD 2106382). The relaxed volume is 1.3% larger. In the measured cell, the relaxed fractional coordinates put every atom within 0.08 Å of its measured place."], "notes_on_the_results": {"notes": ["Relaxed WO₃: space group P2_1/c, 32 atoms in the primitive cell, 13.41 Å³ per atom, 7.18 g/cm³", "Neighbours: W1 and W2 have 6 O at 1.76 to 2.17 Å [WO₆ octahedron, uneven bonds, angles 79 to 101°]. O1, O2, O3 and O6 have 2 W (1 at 1.76 to 1.79 and 1 at 2.07 to 2.17 Å) (158 to 166° apart). O4 and O5 have 2 W at 1.88 to 1.91 Å (158 to 161° apart). The shortest W–W distance is 3.72 Å.", "The strongest bonds, judged by their lengths, form a three-dimensional network, which would be layers without the W–O bonds of 2.16 Å or more.", "DFT ends in this structure both from the starting structure and from a learned potential's guess.", "Formation energy: −2.313 eV per atom, from bcc W (space group Im-3m) and O₂ molecules.", "Cohesive energy: 6.44 eV per atom, from free atoms. The elements' own are W 7.97, O 2.84. The calculated values leave out spin–orbit coupling, which lowers the cohesive energy of this crystal by 0.11 eV per atom, to 6.33. That estimate combines the change in its formation energy with those in the elements' own cohesive energies.", "Magnetism: no moments survive from a start with parallel spins.", "Band gap (r²SCAN): 2.04 eV, direct, at Γ.", "Band gap in r²SCAN, with spin–orbit coupling: 1.97 eV, against 2.04 eV without it. With it the gap is direct, or nearly so.", "In r²SCAN the coupling raises the formation energy by 0.015 eV per atom, to −2.298."]}, "run_times": {"this_calculation": ["The learned potential PET-MAD, first guess at the structure, which DFT may not use (32 atoms): 19 s on 4 vCPUs (Intel Xeon).", "r²SCAN single point, 2 runs (32 atoms, spin-polarised): 13 s (3×3×3 k-mesh) and 20 s (24 k-points) on 16 vCPUs (AMD EPYC).", "r²SCAN single point, 2 runs (32 atoms): 11 s (3×3×3 k-mesh) and 27 s (96 k-points) on 4 vCPUs (AMD EPYC).", "r²SCAN relaxation, 2 runs (32 atoms, 3×3×3 k-mesh): 3.0 min (14 steps) and 7.4 min (9 steps) on 4 vCPUs.", "r²SCAN single point with band energies (32 atoms, 3×3×3 k-mesh, bands at 46 k-points): 13 s on 16 vCPUs (AMD EPYC).", "r²SCAN single point with band energies (32 atoms, 3×3×3 k-mesh, bands at 5 k-points): 25 s on 4 vCPUs (Intel Xeon 6975P-C).", "r²SCAN+SOC single point with band energies (32 atoms, 3×3×3 k-mesh, bands at 11 k-points): 7 s on one H100 GPU.", "Together these used 59 vCPU-minutes and 7 s of an H100."]}}